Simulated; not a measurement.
{"formula": "BaSrSb2As2", "space_group": "Pm", "property": "relaxed structure and formation energy", "method": {"name": "r²SCAN+rVV10", "program": "dft"}, "notes": ["A learned potential took the relaxation's first steps, and DFT finished it. No distortion of lower symmetry was looked for, except any that an order of spins or orbitals brings, so the crystal may be unstable against one.", "The values with spin–orbit coupling rest on a further run, with no atom moved. All the others leave it out.", "The hull is built from a list of measured and predicted phases of these elements, in the same method. Most of those were relaxed by a learned potential and then loosely by DFT, which in a few left the potential's cell as it was.", "The states at the Fermi level are averaged over about 0.1 eV.", "A label such as Sb1 counts that element's sites, in the structure's order.", "Our list of phases has no other structure of this formula, so none was compared."], "structure": {"cell": {"a": 4.551, "b": 4.283, "c": 9.562, "beta": 102.08}, "sites": [["Ba", "1a", 0, 0, 0], ["Sr", "1b", 0.1767, 0.5, 0.4017], ["Sb", "1a", 0.3777, 0, 0.7022], ["Sb", "1b", 0.7928, 0.5, 0.6797], ["As", "1a", 0.624, 0, 0.2853], ["As", "1b", 0.5654, 0.5, 0.1415]], "relaxed_in": "r²SCAN+rVV10", "before_relaxation": {"source": "a calculated one from the Open Quantum Materials Database", "space_group": "Pm", "cell": {"a": 4.542, "b": 4.383, "c": 9.714, "beta": 102.14}, "sites": [["Ba", "1a", 0, 0, 0], ["Sr", "1b", 0.1803, 0.5, 0.4006], ["Sb", "1a", 0.3738, 0, 0.6977], ["Sb", "1b", 0.7985, 0.5, 0.6821], ["As", "1a", 0.6256, 0, 0.2821], ["As", "1b", 0.5678, 0.5, 0.1434]]}}, "values": {"formation_energy_eV_per_atom": -0.921, "energy_above_hull_meV_per_atom": 7, "cohesive_energy_eV_per_atom": 3.57, "band_gap_eV": 0.0, "states_at_fermi_level_per_eV_per_atom": 0.29, "unenhanced_sommerfeld_coefficient_mJ_per_K2_per_mol_of_atoms": 0.67, "density_g_per_cm3": 5.63, "volume_Å3_per_atom": 30.37, "magnetic_order": "none", "formation_energy_with_spin_orbit_eV_per_atom": -0.924, "band_gap_with_spin_orbit_eV": 0.0, "states_at_fermi_level_with_spin_orbit_per_eV_per_atom": 0.29, "dimensions_of_bonding": 3, "is_polar": true, "nearest_neighbours_Å": {"As–As": 2.53, "Sb–Sb": 2.89, "Sr–As": 3.3, "Ba–As": 3.38}, "neighbours": {"Ba": "6 As at 3.38 to 3.51 Å and 4 Sb (1 at 3.57, 1 at 3.62 and 2 at 3.69 Å)", "Sr": "6 As at 3.30 to 3.34 Å and 4 Sb (1 at 3.44, 1 at 3.47 and 2 at 3.55 Å)", "Sb1": "4 Sb (2 at 2.89 and 2 at 3.39 Å, the nearest two 95° apart), 2 Sr at 3.55 Å and 2 Ba at 3.57 and 3.62 Å", "Sb2": "4 Sb (2 at 2.89 and 2 at 3.39 Å, the nearest two 95° apart), 2 Sr at 3.44 and 3.47 Å and 2 Ba at 3.69 Å", "As1": "2 As at 2.53 Å (116° apart), 4 Sr (2 at 3.30 and 2 at 3.31 Å) and 2 Ba at 3.50 and 3.51 Å", "As2": "2 As at 2.53 Å (116° apart), 2 Sr at 3.32 and 3.34 Å and 4 Ba (2 at 3.38 and 2 at 3.40 Å)"}, "lowest_mixture_of_other_formulas": [{"formula": "Sr3As4", "space_group": "Fdd2", "share_of_atoms": 0.389, "formation_energy_eV_per_atom": -1.163, "structure_is_from": "the Materials Project"}, {"formula": "BaSb3", "space_group": "C2/m", "share_of_atoms": 0.37, "formation_energy_eV_per_atom": -0.695, "structure_is_from": "the Materials Project"}, {"formula": "BaSbAs", "space_group": "P2_1/m", "share_of_atoms": 0.167, "formation_energy_eV_per_atom": -0.958, "structure_is_from": "Alexandria"}, {"formula": "BaAs3", "space_group": "C2/m", "share_of_atoms": 0.074, "formation_energy_eV_per_atom": -0.795, "structure_is_from": "the Materials Project"}], "energy_above_that_mixture_meV_per_atom": 7}, "notes_on_the_results": {"notes": ["Through its 6 As, Ba shares faces with 2 Ba and 2 Sr, edges with 2 Ba and 4 Sr, and corners with 4 Ba (Ba–As–Ba 134°). Through its 6 As, Sr shares faces with 2 Ba and 2 Sr, edges with 4 Ba and 2 Sr, and corners with 4 Sr (Sr–As–Sr 142°). That count leaves out Sb.", "The formation energy is relative to bcc Ba, fcc Sr (ferromagnetic in r²SCAN+rVV10, unlike the real metal; the moments lower that metal by about 8 meV per Sr atom), rhombohedral Sb and grey As.", "No moments survive from a start with parallel spins.", "Its electrons could fill whole bands, but these overlap the next by at least 0.95 eV."], "on_the_method": {"known_error": "On compounds with a large volume per atom in our tests, it missed measured formation enthalpies by 0.06 eV per atom and volumes by 1.7% on average. Its competing phases and elements may have used any of our builds. Put on one zero, their energies agreed within 0.13 meV per atom in nine of ten, but about one magnetic run in fifty ended in another state."}}, "run_times": {"relaxation_and_ground_state": ["The learned potential PET-MAD, first guess at the structure, which DFT may not use (6 atoms): 14 s on 4 vCPUs (AMD EPYC).", "r²SCAN+rVV10 single point, 3 runs (6 atoms): from 16 s (168 k-points, light settings) to 27 s (168 k-points, spin-polarised, light settings) on 4 vCPUs (AMD EPYC), summing to 65 s.", "r²SCAN+rVV10 single point (6 atoms, 480 k-points): 13 s on 16 vCPUs (AMD EPYC).", "r²SCAN+rVV10 relaxation, 2 runs (6 atoms): 17 s (210 k-points, 7 steps) and 21 s (480 k-points, 5 steps) on 16 vCPUs (AMD EPYC).", "r²SCAN+rVV10 single point with band energies (6 atoms, 252 k-points, bands at 334 k-points): 17 s on 16 vCPUs (AMD EPYC).", "r²SCAN+rVV10 single point with density of states (6 atoms, 96 k-points, 768-point k-mesh for the density of states): 12 s on 16 vCPUs (AMD EPYC).", "r²SCAN+rVV10+SOC single point with density of states (6 atoms, 96 k-points, 768-point k-mesh for the density of states): 44 s on 16 vCPUs (AMD EPYC).", "Together these used 38 vCPU-minutes."]}}